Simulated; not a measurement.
{"formula": "AmS2Cl2", "space_group": "C2/m", "property": "effective masses", "method": {"name": "r²SCAN+rVV10 without spin–orbit coupling or phonons, as the bare bands' conductivity masses, averaged over each edge's carriers at 300 K", "program": "The DFT code and BoltzTraP2 26.3.1", "known_error": "We have no test on magnets or on bands as narrow as its electrons', whose masses depend strongly on the functional, and whose real carriers often hop as small polarons."}, "notes": ["The layers lie in the ab plane.", "A carrier's mass is the harmonic mean over directions.", "The distance to the next band is the least at one k-point, among the states within 0.1 eV of the edge.", "The moments are held in their order, which a real crystal may have lost at 300 K. Another order, even of nearly the same energy, can halve or double a heavy mass.", "In reality an actinide's 5f bands are much changed by spin–orbit coupling and by correlation, which are left out, so the figures for any edge that is made of them are only a rough guide.", "The remaining notes are on the crystal's structure and ground state.", "Nearly all the compounds of Am from which the hull is built are copies of like elements' compounds, so a missing competing phase is likelier than usual.", "A partly filled 5f shell has several states in r²SCAN, and a calculation can end in one that is up to 0.1 eV per atom above the lowest, with another gap and another ranking of the magnetic orders. In our tests against measurement, r²SCAN bound trivalent americium too weakly, by about 0.8 eV for each Am atom, and tetravalent by 0.4. So it can make americium divalent where it really isn't.", "The ground state's moments on americium are the spins alone, without the orbital moments that spin–orbit coupling brings. In trivalent americium, the usual kind, the orbital moment cancels the spin, so americium may really have no moment.", "r²SCAN puts the filled 5f levels of americium too high and the empty ones too low, so the real gap may be much wider than r²SCAN's, as it was by 1.5 to 2 eV in our tests of three dioxides.", "The ground state's two gaps alone don't show whether spin–orbit coupling has inverted the bands.", "With spin–orbit coupling a gap in r²SCAN+rVV10 is usually too narrow, unless the bands are inverted, so it needn't be nearer the real one than the gap without.", "r²SCAN+rVV10 can choose the wrong magnetic order, or give one to a crystal that really has none."], "caution": "Some of these results are doubtful; see the notes after them.", "structure": {"cell": {"a": 6.896, "b": 12.66, "c": 6.839, "beta": 116.78}, "sites": [["Am", "4g", 0, 0.1554, 0], ["S", "4i", 0.1694, 0, 0.3441], ["S", "4i", 0.3322, 0, 0.1656], ["Cl", "8j", 0.217, 0.1922, 0.7562]], "relaxed_in": "r²SCAN+rVV10", "starting_structure": "a guess, made by putting other elements into another crystal's structure, with its cell estimated from like compounds, by learned potentials and a fit to DFT's volumes"}, "values": {"electron_mass_mₑ": 4.2, "electron_masses_by_direction_mₑ": {"along b": 2.9, "at 14° from the normal to the bc plane": 3.3, "at 14° from c": 17}, "electron_mass_within_layers_mₑ": 3.7, "electron_density_of_states_mass_mₑ": 5.5, "effective_density_of_conduction_states_at_300_K_per_cm3": 3.2e+20, "distance_to_the_next_conduction_band_of_its_spin_eV": 0.1, "hole_mass_mₑ": 2.5, "hole_masses_by_direction_mₑ": {"along [101]": 0.95, "along [10−1]": 12, "along b": 15}, "hole_mass_within_layers_mₑ": 4.9, "hole_density_of_states_mass_mₑ": 5.9, "effective_density_of_valence_states_at_300_K_per_cm3": 3.6e+20, "distance_to_the_next_valence_band_of_its_spin_eV": 0.01}, "ground_state": {"method": "r²SCAN+rVV10", "program": "dft", "energy_above_hull_meV_per_atom": 124, "magnetic_order": "antiferromagnetic"}, "notes_on_the_results": {"notes": ["Spin–orbit coupling, which is left out, takes much of r²SCAN+rVV10's gap, so the real masses may be far from these, and even several times lighter.", "The gap of these bands, 0.33 eV, is well under HSE06's, 0.73, so their edges may be other states than the real ones, or have other shapes.", "The magnetic cell is twice as large as the crystal's primitive cell. That folds the bands, so the next band can be the same one, brought from another wavevector."]}, "run_times": {"this_property": ["r²SCAN+rVV10 single point with band energies, 6 runs (20 atoms, 81 k-points, spin-polarised): from 59 s (bands at 33 k-points) to 4.9 min (bands at 229 k-points) on 16 vCPUs (Intel Xeon), summing to 17 min.", "BoltzTraP2, band interpolation and Boltzmann transport (20 atoms, 20 bands, 486 irreducible k-points): 5 s on 4 vCPUs (AMD EPYC).", "Together these used 4.5 vCPU-hours."]}}